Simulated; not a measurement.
{"formula": "C4H6PtS6", "space_group": "P2_1/c", "property": "Bader charges", "method": {"name": "r²SCAN+rVV10, with Bader's analysis of the density", "program": "our DFT code", "known_error": "In our tests on over 100 crystals, our DFT code's and VASP's mean charges of an element differed by 0.01 e in the median, and by about 0.3 e at most, in perchlorates, where our DFT code's match a calculation with all the electrons."}, "notes": ["Sites are numbered by element in the order of the structure's list, and are given only where an element's atoms differ by 0.05 e or more.", "A Bader charge is not an oxidation state: in a salt it's usually smaller, and in an alloy it also counts how the atoms share the space.", "Our own script averages the atoms' charges, and gives any maximum of the density on a bond between two like atoms of a non-metal or metalloid to those atoms.", "The values leave out spin–orbit coupling."], "caution": "The crystal's structure or ground state is in some doubt; see the notes after the results.", "values": {"mean_charges_e": {"Pt": 0.27, "C": -0.29, "H": 0.06, "S": 0.09}, "charges_of_unlike_sites_e": {"C1": -0.01, "C2": -0.57, "S1": -0.21, "S2": 0.15, "S3": 0.32}, "mean_basin_volumes_Å3": {"Pt": 22.9, "C": 10.3, "H": 6.1, "S": 24.2}}, "structure": {"cell": {"a": 5.83, "b": 6.16, "c": 14.9, "beta": 113.02}, "sites": [["Pt", "2a", 0, 0, 0], ["C", "4e", 0.1895, 0.0849, 0.7663], ["C", "4e", 0.4282, 0.0004, 0.8416], ["H", "4e", 0.0508, 0.1019, 0.7985], ["H", "4e", 0.1146, -0.0244, 0.7039], ["H", "4e", 0.2208, 0.2432, 0.7403], ["S", "4e", 0.2258, 0.1866, 0.5146], ["S", "4e", 0.3251, 0.6682, 0.6189], ["S", "4e", 0.4238, 0.7498, 0.384]], "relaxed_in": "r²SCAN+rVV10", "starting_structure": "a measured one from the Crystallography Open Database"}, "ground_state": {"method": "r²SCAN+rVV10", "program": "our DFT code", "energy_above_hull_meV_per_atom": 102, "magnetic_order": "none"}, "notes_on_the_results": {"notes": ["The remaining notes are on the crystal's structure and ground state.", "In our tests on crystals of molecules, so narrow a gap in r²SCAN+rVV10 was typically 25 to 40% narrower than HSE06's."]}, "run_times": {"this_property": ["Our DFT code, r²SCAN+rVV10 single point with Bader charges (34 atoms, 80 k-points): 10 s on 16 vCPUs (AMD EPYC)."]}}